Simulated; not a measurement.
{"formula": "GdAu3Al7", "space_group": "R-3c", "property": "Bader charges", "method": {"name": "r²SCAN, with Bader's analysis of the density", "program": "our DFT code", "known_error": "In our tests on over 100 crystals, our DFT code's and VASP's mean charges of an element differed by 0.01 e in the median, and by about 0.3 e at most, in perchlorates, where our DFT code's match a calculation with all the electrons."}, "notes": ["A Bader charge is not an oxidation state: in a salt it's usually smaller, and in an alloy it also counts how the atoms share the space.", "Our own script averages the atoms' charges, and gives any maximum of the density on a bond between two like atoms of a non-metal or metalloid to those atoms.", "Electrons between the atoms, as in an electride, count as an atom's unless the density has a maximum there.", "The values leave out spin–orbit coupling.", "The remaining notes are on the crystal's structure and ground state.", "r²SCAN can choose the wrong magnetic order in a metal."], "caution": "The crystal's structure or ground state is in some doubt; see the notes after the results.", "values": {"mean_charges_e": {"Gd": 1.58, "Au": -3.64, "Al": 1.33}, "mean_basin_volumes_Å3": {"Gd": 17.7, "Au": 35.8, "Al": 10.3}}, "structure": {"cell": {"a": 8.07, "c": 20.997}, "sites": [["Gd", "6b", 0, 0, 0], ["Au", "18e", 0.3238, 0, 0.25], ["Al", "6a", 0, 0, 0.25], ["Al", "36f", 0.0102, 0.2049, 0.137]], "relaxed_in": "r²SCAN", "starting_structure": "a measured one from the Crystallography Open Database"}, "ground_state": {"method": "r²SCAN", "program": "our DFT code", "energy_above_hull_meV_per_atom": 2, "magnetic_order": "antiferromagnetic", "kind_of_order_is_decided_in_this_method": false}, "notes_on_the_results": {"notes": ["The remaining notes are on the crystal's structure and ground state.", "The magnetic order is undecided, since the lowest states are too close to rank with confidence."]}, "run_times": {"this_property": ["Our DFT code, r²SCAN single point with Bader charges (44 atoms, 108 k-points, spin-polarised): 3.7 min on 16 vCPUs (AMD EPYC)."]}}